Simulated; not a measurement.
{"formula": "KMgUBr6", "space_group": "P-31c", "property": "band gap", "method": {"name": "HSE06, without phonons or spin–orbit coupling", "program": "dft", "known_error": "We have no test on such magnets, and in our tests on four magnetic dioxides of actinides HSE06 missed the measured gap by 0.3 eV on average."}, "notes": ["Spin–orbit coupling, which is left out, splits a partly filled f shell, and may change this gap markedly.", "The remaining notes are on the crystal's structure and ground state.", "The ground state's moments on uranium are the spins alone, without the orbital moments that spin–orbit coupling brings. The real moments on uranium, and their order, may be quite different, or they may vanish.", "r²SCAN+U can choose the wrong magnetic order, or give one to a crystal that really has none."], "caution": "The crystal's structure or ground state is in some doubt; see the notes after the results.", "structure": {"cell": {"a": 7.286, "c": 14.119}, "sites": [["K", "2b", 0, 0, 0], ["Mg", "2c", "1/3", "2/3", 0.25], ["U", "2d", "2/3", "1/3", 0.25], ["Br", "12i", 0.0243, 0.3781, 0.1374]], "relaxed_in": "r²SCAN+U (U = 1 eV on uranium)", "starting_structure": "a calculated one from the Alexandria database"}, "values": {"band_gap_eV": 3.06, "gap_type": "direct", "valence_top_at": "Γ", "conduction_bottom_at": "Γ", "least_direct_gap_eV": 3.06, "band_gap_with_spin_orbit_eV": null, "sizes_of_the_largest_moments_within_atomic_spheres_μB": {"U": 2.79}}, "ground_state": {"method": "r²SCAN+U", "program": "dft", "energy_above_hull_meV_per_atom": 33, "band_gap_eV": 2.51, "band_gap_with_spin_orbit_eV": 2.2, "magnetic_order": "ferromagnetic", "kind_of_order_is_decided_in_this_method": false}, "notes_on_the_results": {"notes": ["Both edges belong to the majority spin.", "HSE06 with spin–orbit coupling isn't set up here for magnets. The change that the coupling makes in r²SCAN+U would leave a gap of 2.76 eV, but what it does to this partly filled shell there needn't hold in HSE06.", "The remaining notes are on the crystal's structure and ground state.", "The magnetic order is undecided, since the lowest states are too close to rank with confidence. The spins lie 7.3 Å or more apart and hardly couple, so they would be paramagnetic at all but the lowest temperatures."]}, "run_times": {"this_property": ["HSE06 single point with band energies (18 atoms, 12 k-points, bands at 4 k-points, spin-polarised): 6.6 min on 16 vCPUs (Intel Xeon).", "HSE06 single point with band energies (18 atoms, 12 k-points, bands at 4 k-points, spin-polarised): 2.8 min on 32 vCPUs (Intel Xeon).", "PBEsol+U single point, 6 runs (18 atoms, 4 k-points, spin-polarised): 13 s to 3.6 min each on 4 vCPUs, summing to 12 min.", "PBEsol+U search for the lowest filling of the orbitals (18 atoms, 4 k-points, spin-polarised, light settings): 6.9 min on 4 vCPUs (Intel Xeon).", "Together these used 4.5 vCPU-hours."]}}